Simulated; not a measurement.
{"series": "surface segregation, as the cover changes (dopant: Te; crystal: Si; face: (001)-2×1)", "what_changes": "the cover", "about": "These values are gathered from the members' own records, and the series may have further members that aren't given here. A pair of members is compared in the methods that have both. The methods disagree on it if two put it in opposite orders, each by more than any stated margin, and it's otherwise too close to tell if one is within that margin. Signs are counted likewise. A percentage is null where the mean size is within the margin. Agreement between methods doesn't show that they're right.", "quantities": [{"quantity": "the segregation energy from a deep layer to the lowest site in the outermost layer of the atoms that it replaces, with any cover left in place, in eV", "methods_and_checks": ["Plane-wave PAW DFT on slabs in the DFT code, with no zero-point terms. The structures were relaxed with r²SCAN+rVV10, and any other method is a single point on those. This sort of step missed our check against measurements. Against 6 measured segregation enthalpies on Si(001) and Ge(001), r²SCAN+rVV10 was off by 0.29 eV on average (53% of their mean size), and too low in 4. On the same structures the error was 0.30 eV (53%) in HSE06-D3(BJ), 0.26 eV (47%) in rev-vdW-DF2, 0.28 eV (51%) in RPBE. Of 9 differences over 0.3 eV between those cases, r²SCAN+rVV10 had the right sign in 8, and was off by 0.39 eV (72%) on average. The references are all one laboratory's, from growth that may not have reached equilibrium, and no compound was checked. RPBE has no dispersion term, so can put a state that dispersion binds, as it does a large adsorbed molecule, far too high. The methods' agreement is therefore also counted without it. "], "members": [{"member": "Br", "note": "Its own record lists a doubt. The program warned of one of its states in HSE06-D3(BJ).", "r²SCAN+rVV10": -1.1, "HSE06-D3(BJ)": -1.03, "rev-vdW-DF2": -1.1, "RPBE": -1.17}, {"member": "Cl", "note": "Its own record says why its value may be off, so it's left out here."}, {"member": "H", "note": "Its own record lists a doubt.", "r²SCAN+rVV10": -0.86, "HSE06-D3(BJ)": -0.92, "rev-vdW-DF2": -0.77, "RPBE": -0.8}, {"member": "none", "note": "Its own record lists a doubt. On a finer k-mesh, r²SCAN+rVV10 gives -3.34 eV. The program warned of one of its states in HSE06-D3(BJ).", "r²SCAN+rVV10": -3.42, "HSE06-D3(BJ)": -3.53, "rev-vdW-DF2": -3.2, "RPBE": -3.28}], "agreement": {"margin": 0.03, "all methods but RPBE": {"on_each_member's_sign": {"agree": 3, "disagree": 0}, "on_each_pair's_order": {"agree": 3, "disagree": 0}}, "all methods": {"on_each_member's_sign": {"agree": 3, "disagree": 0}, "on_each_pair's_order": {"agree": 3, "disagree": 0}}, "HSE06-D3(BJ) against r²SCAN+rVV10": {"on_each_member's_sign": {"agree": 3, "disagree": 0}, "on_each_pair's_order": {"agree": 3, "disagree": 0}, "mean_difference": -0.0333, "mean_absolute_difference_as_percent_of_the_mean_size": 4.5, "mean_absolute_difference_in_changes_between_members_as_percent_of_their_mean_size": 7.0}, "rev-vdW-DF2 against r²SCAN+rVV10": {"on_each_member's_sign": {"agree": 3, "disagree": 0}, "on_each_pair's_order": {"agree": 3, "disagree": 0}, "mean_difference": 0.103, "mean_absolute_difference_as_percent_of_the_mean_size": 5.8, "mean_absolute_difference_in_changes_between_members_as_percent_of_their_mean_size": 8.6}, "RPBE against r²SCAN+rVV10": {"on_each_member's_sign": {"agree": 3, "disagree": 0}, "on_each_pair's_order": {"agree": 3, "disagree": 0}, "mean_difference": 0.0433, "mean_absolute_difference_as_percent_of_the_mean_size": 5.0, "mean_absolute_difference_in_changes_between_members_as_percent_of_their_mean_size": 8.2}}}, {"quantity": "the segregation energy from a deep layer to the lowest site in the second outermost layer of the atoms that it replaces, with any cover left in place, in eV", "methods_and_checks": ["Plane-wave PAW DFT on slabs in the DFT code, with no zero-point terms. The structures were relaxed with r²SCAN+rVV10, and any other method is a single point on those. This sort of step missed our check against measurements. Against 6 measured segregation enthalpies on Si(001) and Ge(001), r²SCAN+rVV10 was off by 0.29 eV on average (53% of their mean size), and too low in 4. On the same structures the error was 0.30 eV (53%) in HSE06-D3(BJ), 0.26 eV (47%) in rev-vdW-DF2, 0.28 eV (51%) in RPBE. Of 9 differences over 0.3 eV between those cases, r²SCAN+rVV10 had the right sign in 8, and was off by 0.39 eV (72%) on average. The references are all one laboratory's, from growth that may not have reached equilibrium, and no compound was checked. RPBE has no dispersion term, so can put a state that dispersion binds, as it does a large adsorbed molecule, far too high. The methods' agreement is therefore also counted without it. "], "members": [{"member": "Br", "note": "Its own record lists a doubt. The program warned of one of its states in HSE06-D3(BJ).", "r²SCAN+rVV10": -0.47, "HSE06-D3(BJ)": -0.45, "rev-vdW-DF2": -0.4, "RPBE": -0.36}, {"member": "Cl", "note": "Its own record lists a doubt. The program warned of one of its states in HSE06-D3(BJ).", "r²SCAN+rVV10": -0.47, "HSE06-D3(BJ)": -0.45, "rev-vdW-DF2": -0.41, "RPBE": -0.36}, {"member": "H", "note": "Its own record lists a doubt.", "r²SCAN+rVV10": -0.4, "HSE06-D3(BJ)": -0.39, "rev-vdW-DF2": -0.37, "RPBE": -0.38}, {"member": "none", "note": "Its own record lists a doubt. On a finer k-mesh, r²SCAN+rVV10 gives -1.33 eV. The program warned of one of its states in HSE06-D3(BJ).", "r²SCAN+rVV10": -1.41, "HSE06-D3(BJ)": -1.55, "rev-vdW-DF2": -1.17, "RPBE": -1.23}], "agreement": {"margin": 0.03, "all methods but RPBE": {"on_each_member's_sign": {"agree": 4, "disagree": 0}, "on_each_pair's_order": {"agree": 4, "disagree": 0, "too_close_to_tell": 2}}, "all methods": {"on_each_member's_sign": {"agree": 4, "disagree": 0}, "on_each_pair's_order": {"agree": 3, "disagree": 0, "too_close_to_tell": 3}}, "HSE06-D3(BJ) against r²SCAN+rVV10": {"on_each_member's_sign": {"agree": 4, "disagree": 0}, "on_each_pair's_order": {"agree": 5, "disagree": 0, "too_close_to_tell": 1}, "mean_difference": -0.0225, "mean_absolute_difference_as_percent_of_the_mean_size": 6.9, "mean_absolute_difference_in_changes_between_members_as_percent_of_their_mean_size": 16.2}, "rev-vdW-DF2 against r²SCAN+rVV10": {"on_each_member's_sign": {"agree": 4, "disagree": 0}, "on_each_pair's_order": {"agree": 4, "disagree": 0, "too_close_to_tell": 2}, "mean_difference": 0.1, "mean_absolute_difference_as_percent_of_the_mean_size": 14.5, "mean_absolute_difference_in_changes_between_members_as_percent_of_their_mean_size": 21.1}, "RPBE against r²SCAN+rVV10": {"on_each_member's_sign": {"agree": 4, "disagree": 0}, "on_each_pair's_order": {"agree": 3, "disagree": 0, "too_close_to_tell": 3}, "mean_difference": 0.105, "mean_absolute_difference_as_percent_of_the_mean_size": 15.3, "mean_absolute_difference_in_changes_between_members_as_percent_of_their_mean_size": 15.8}}}, {"quantity": "the segregation energy from a deep layer to a bare top site, whose covering atom goes to the gas as half a molecule, in eV", "methods_and_checks": ["Plane-wave PAW DFT on slabs in the DFT code, with no zero-point terms. The structures were relaxed with r²SCAN+rVV10, and any other method is a single point on those. This sort of step missed our check against measurements. Against 6 measured segregation enthalpies on Si(001) and Ge(001), r²SCAN+rVV10 was off by 0.29 eV on average (53% of their mean size), and too low in 4. On the same structures the error was 0.30 eV (53%) in HSE06-D3(BJ), 0.26 eV (47%) in rev-vdW-DF2, 0.28 eV (51%) in RPBE. Of 9 differences over 0.3 eV between those cases, r²SCAN+rVV10 had the right sign in 8, and was off by 0.39 eV (72%) on average. The references are all one laboratory's, from growth that may not have reached equilibrium, and no compound was checked. RPBE has no dispersion term, so can put a state that dispersion binds, as it does a large adsorbed molecule, far too high. The methods' agreement is therefore also counted without it. "], "members": [{"member": "Br", "note": "Its own record lists a doubt. The program warned of one of its states in HSE06-D3(BJ).", "r²SCAN+rVV10": -0.41, "HSE06-D3(BJ)": -0.35, "rev-vdW-DF2": -0.42, "RPBE": -0.83}, {"member": "Cl", "note": "Its own record lists a doubt. The program warned of one of its states in HSE06-D3(BJ).", "r²SCAN+rVV10": 0.02, "HSE06-D3(BJ)": 0.0, "rev-vdW-DF2": 0.01, "RPBE": -0.28}, {"member": "H", "note": "Its own record lists a doubt. The program warned of one of its states in HSE06-D3(BJ).", "r²SCAN+rVV10": -1.55, "HSE06-D3(BJ)": -1.52, "rev-vdW-DF2": -1.47, "RPBE": -1.57}], "agreement": {"margin": 0.03, "all methods but RPBE": {"on_each_member's_sign": {"agree": 2, "disagree": 0, "too_close_to_tell": 1}, "on_each_pair's_order": {"agree": 3, "disagree": 0}}, "all methods": {"on_each_member's_sign": {"agree": 2, "disagree": 0, "too_close_to_tell": 1}, "on_each_pair's_order": {"agree": 3, "disagree": 0}}, "HSE06-D3(BJ) against r²SCAN+rVV10": {"on_each_member's_sign": {"agree": 2, "disagree": 0, "too_close_to_tell": 1}, "on_each_pair's_order": {"agree": 3, "disagree": 0}, "mean_difference": 0.0233, "mean_absolute_difference_as_percent_of_the_mean_size": 5.6, "mean_absolute_difference_in_changes_between_members_as_percent_of_their_mean_size": 5.1}, "rev-vdW-DF2 against r²SCAN+rVV10": {"on_each_member's_sign": {"agree": 2, "disagree": 0, "too_close_to_tell": 1}, "on_each_pair's_order": {"agree": 3, "disagree": 0}, "mean_difference": 0.02, "mean_absolute_difference_as_percent_of_the_mean_size": 5.1, "mean_absolute_difference_in_changes_between_members_as_percent_of_their_mean_size": 5.7}, "RPBE against r²SCAN+rVV10": {"on_each_member's_sign": {"agree": 2, "disagree": 0, "too_close_to_tell": 1}, "on_each_pair's_order": {"agree": 3, "disagree": 0}, "mean_difference": -0.247, "mean_absolute_difference_as_percent_of_the_mean_size": 37.4, "mean_absolute_difference_in_changes_between_members_as_percent_of_their_mean_size": 25.5}}}]}